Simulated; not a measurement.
{"formula": "KAu(IO3)4", "space_group": "C2", "property": "band gap under pressure", "method": {"name": "r²SCAN, from cells of slightly less and more volume with the shape and atoms relaxed, at 0 K", "program": "dft", "known_error": "In our tests of r²SCAN on nine mostly stiff crystals without moments, the gap's dE/d ln V was on average 1.0 eV from the measured one and its dE/dP 7 meV per GPa, though a soft crystal's error per GPa can be many times that."}, "notes": ["The slopes leave out spin–orbit coupling, which can change them.", "The remaining notes are on the crystal's structure and ground state.", "In our tests on compounds of Rh, Ir, Pd, Pt or Au with oxygen or a halogen, the gap in r²SCAN was typically 30 to 50% narrower than HSE06's, which may itself be too wide."], "caution": "Some of these results are doubtful; see the notes after them.", "values": {"gap_slope_with_pressure_meV_per_GPa": 10.3, "gap_slope_with_log_volume_eV": -0.22, "least_direct_gap_slope_with_log_volume_eV": -0.44, "hydrostatic_bulk_modulus_GPa": 20.9}, "structure": {"cell": {"a": 13.477, "b": 5.485, "c": 8.373, "beta": 108.96}, "sites": [["K", "2a", 0, -0.008, 0], ["Au", "2b", 0, 0.8187, 0.5], ["I", "4c", 0.1533, 0.506, 0.3423], ["I", "4c", 0.1786, 0.5553, 0.8341], ["O", "4c", 0.0263, 0.4297, 0.1983], ["O", "4c", 0.1029, 0.8366, 0.7308], ["O", "4c", 0.1177, 0.82, 0.4043], ["O", "4c", 0.15, 0.3466, 0.5291], ["O", "4c", 0.1984, 0.1473, 0.1888], ["O", "4c", 0.1962, 0.6819, 0.0409]], "relaxed_in": "r²SCAN", "starting_structure": "a calculated one from the Materials Project"}, "ground_state": {"method": "r²SCAN", "program": "dft", "energy_above_hull_meV_per_atom": 0, "band_gap_eV": 2.66, "band_gap_with_spin_orbit_eV": 2.68, "magnetic_order": "none"}, "notes_on_the_results": {"notes": ["With 2% less and more volume (steps of 0.02 in ln V), and the shape and atoms relaxed, the pressure changes by +0.45 and −0.38 GPa, which is a bulk modulus of 20.9 GPa. Each 1% of volume changes a by 0.26%, b by 0.57% and c by 0.15%, and the angles too.", "The r²SCAN gap changes by +4 meV when squeezed and by −5 meV when stretched, so dE/d ln V is −0.22 eV and dE/dP is 10.3 meV per GPa.", "The least direct gap changes by +6 meV when squeezed and by −11 meV when stretched, so its dE/d ln V is −0.44 eV and its dE/dP is 21.2 meV per GPa. The two sides differ, so that slope is rough.", "A slope of under 1 eV in the volume is within the method's error, so even its sign is unsure."]}, "run_times": {"this_property": ["r²SCAN relaxation in a fixed cell, 7 runs (18 atoms, 135 k-points): from 23 s (3 steps) to 55 s (8 steps) on 16 vCPUs (AMD EPYC), summing to 5.0 min.", "r²SCAN single point with band energies, 3 runs (18 atoms, 36 k-points, bands at 53 k-points): 10 to 14 s each on 16 vCPUs (AMD EPYC), summing to 36 s.", "Together these used 89 vCPU-minutes."]}}